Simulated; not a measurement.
{"material": "amorphous SiO₂/largely crystalline HfO₂ with an oxide layer of 75% Ta and 25% P", "family": "dipole layers between amorphous silica and largely crystalline hafnia", "design": {"dopant": "Ta", "codopant": "P", "share": 25}, "added_cations_1e14_per_cm2": {"P": 1.81, "Ta": 5.44}, "method": "Learned potentials made this structure. NEP89 quenched the two films, and PET-MAD relaxed them, and then, with every mass set to 25 u, melted the middle of the stack at 5000 K, held it at 3200 K for 4.5 ps, cooled it to 1400 K in 9 ps and then to 100 K, and relaxed it. r²SCAN at 500 eV (PAW, Γ point, dipole correction) then relaxed it for up to 12 steps, towards 0.12 eV/Å. Atoms tagged 0 stayed where the potentials put them, and those tagged 2 moved as one body. The undoped stacks' and crystalline oxides' values were calculated beforehand in the DFT code, with the same PAW files. A threshold shift is the vacuum step of a blank, which is the same stack with a layer of HfO₂, less this stack's. In trials with P alone, no chain of bonds joined the silica to the hafnia in 3 of 16 cells. The shift of such a cell is that of two separate faces with the oxide between them, and not of a bonded gate stack.", "check_against_measurements": "This method missed its check: for six elements, differences between mean shifts were 0.32 V off, where 0.25 was allowed and predicting no change gives 0.44. That supports a large change's direction, and not its size. The other quantities are unchecked.", "limits": "There is no silicon channel, gate metal or fixed charge, and the layer was put at the interface by hand. The potentials have no explicit long-range electrostatics. PET-MAD's energies favour large dipoles more than r²SCAN's do, so it probably exaggerates differences between layers. The slab's free faces can set its gap. The melt's height is fixed by an assumed volume for each oxide, which the added thickness mostly repeats.", "note": "This is one small glass. Its step scatters from glass to glass by 0.6 to 1.2 V, depending on the layer, so only the mean of many is a prediction. A state's shares are as the DFT code divides it among the atoms, and another division would give other shares.", "zero_of_the_shifts": "The blank only adds HfO₂ to HfO₂, which should shift nothing, yet its vacuum step lies 0.26 ± 0.05 V from that of the stack with no layer, for an unknown cause. So the zero of these shifts is unsure by about that much, and those from the blank were mostly more negative than the measured ones. This layer's mean shift is negative from the blank and positive from the stack with no layer, so the calculation doesn't show which way it moves a threshold.", "threshold_shift_of_all_cells_V": {"mean": -0.209, "standard_error": 0.077, "cells": 125, "mean_from_the_stack_with_no_layer": 0.042}, "r2SCAN": {"vacuum_step_hafnia_less_silica_eV": -1.587, "slab_gap_eV": 4.102, "highest_filled_state_shares": {"O": 0.96, "Si": 0.0, "Hf": 0.03, "P": 0.0, "Ta": 0.01}, "lowest_empty_state_shares": {"O": 0.34, "Si": 0.0, "Hf": 0.06, "P": 0.0, "Ta": 0.6}, "threshold_shift_V": 0.159, "largest_force_left_eV_per_angstrom": 0.073, "dopants": {"P": {"effective_coordination_number": 3.99, "oxygen_bond_angstrom": 1.537, "share_of_its_oxygens_on_Si": 0.25, "share_of_its_oxygens_on_Hf": 0.25}, "Ta": {"effective_coordination_number": 5.31, "oxygen_bond_angstrom": 1.962, "share_of_its_oxygens_on_Si": 0.08, "share_of_its_oxygens_on_Hf": 0.62}}, "Si_O_Si_bridges": 46, "oxygens_on_one_Si": 4, "O_O_bonds": 0}, "structure_from_the_learned_potentials": {"cell_angstrom": [10.5, 10.5, 30.0], "elements": "O Si Si Si O O O Si O O O Si Si O Si O Si Si Si O Si O O Si O O O Si Si O O O O O Si O O Si O O Si O O O O Si O O Si O O O O Si O Si O O O Si Si O O Si O O O O O O O O O O O O O O O Hf O O O Hf O O O Hf O O Hf O Hf O O O O Hf O O O Hf O O Hf O O Hf Hf Hf O O O Hf O Hf O O O O O Hf Hf Hf Hf O O O Hf Hf O O Hf O O O Hf Hf Hf O Hf O O O O O O O P O O O O O O O O O Ta Ta O O O O Ta Ta P O Ta O O Ta", "tags": "0011110000011011100100011010011000111010011111001101010011111000110111101221211111121212122121112112222112212112212122121212211112221222112122211111111111111111111111111111", "positions_angstrom": [[3.377, 3.662, 5.949], [4.443, 4.417, 6.933], [7.18, 6.586, 9.073], [2.774, 0.328, 11.915], [7.715, 6.999, 12.18], [0.606, 7.879, 17.09], [4.053, 10.207, 8.398], [3.452, 9.07, 7.395], [10.32, 10.194, 5.763], [0.429, 7.787, 7.046], [9.6, 4.135, 7.261], [4.586, 8.647, 12.321], [4.794, 10.298, 9.84], [0.727, 4.237, 5.306], [3.932, 2.931, 12.595], [3.692, 0.659, 10.635], [0.809, 8.478, 11.414], [1.226, 7.245, 8.394], [0.24, 4.218, 8.379], [3.371, 4.45, 12.96], [5.361, 7.169, 6.878], [0.87, 9.965, 8.218], [9.397, 2.346, 5.272], [8.286, 8.199, 11.261], [0.722, 1.42, 10.001], [4.699, 8.564, 6.491], [7.98, 1.78, 11.292], [9.644, 3.925, 5.674], [10.428, 0.563, 8.893], [1.457, 9.964, 11.483], [8.996, 0.088, 9.515], [4.219, 6.012, 6.81], [7.773, 5.666, 7.905], [6.551, 6.678, 5.886], [0.604, 2.877, 10.707], [4.478, 3.085, 11.038], [10.111, 3.767, 9.768], [0.819, 9.331, 6.718], [5.167, 2.597, 13.556], [2.749, 7.837, 8.233], [1.814, 3.294, 6.152], [8.227, 7.649, 9.714], [2.712, 1.791, 12.652], [3.548, 9.762, 12.846], [5.761, 5.29, 12.584], [4.216, 5.624, 12.182], [6.019, 4.172, 6.54], [0.948, 5.666, 8.491], [7.7, 0.421, 10.467], [6.259, 0.496, 9.681], [9.992, 1.498, 7.64], [9.758, 8.565, 11.743], [1.41, 1.772, 5.742], [3.6, 4.01, 10.016], [2.364, 9.515, 6.267], [7.235, 5.285, 6.396], [3.999, 7.174, 12.549], [2.053, 3.586, 10.441], [0.936, 7.753, 9.969], [8.629, 2.867, 12.336], [7.13, 5.534, 11.78], [4.112, 3.984, 8.458], [5.928, 7.349, 8.405], [10.37, 1.303, 6.058], [6.694, 5.584, 10.223], [10.286, 2.78, 12.116], [1.483, 3.366, 7.75], [7.524, 9.613, 11.402], [4.917, 8.917, 10.743], [8.229, 4.392, 11.957], [3.814, 5.522, 10.597], [8.346, 4.826, 5.279], [7.246, 1.524, 19.293], [3.452, 5.19, 22.91], [10.451, 10.439, 22.907], [0.624, 10.452, 18.599], [6.95, 7.718, 22.72], [3.892, 3.872, 20.314], [6.939, 8.643, 15.45], [3.342, 2.02, 20.342], [3.296, 7.0, 18.872], [10.146, 5.757, 18.573], [2.146, 2.908, 18.537], [10.452, 3.716, 24.296], [0.903, 4.324, 20.289], [8.7, 2.422, 24.668], [9.321, 0.843, 20.91], [1.701, 1.053, 23.19], [6.535, 4.237, 18.96], [5.2, 7.675, 24.676], [3.452, 3.715, 24.293], [7.632, 1.949, 16.48], [5.203, 1.052, 23.19], [6.578, 6.816, 18.51], [8.47, 6.415, 21.092], [5.261, 1.456, 21.02], [3.45, 2.464, 22.707], [7.459, 8.347, 17.366], [4.643, 9.668, 15.283], [1.705, 4.863, 24.727], [3.451, 10.437, 22.904], [8.701, 6.308, 23.207], [1.7, 2.422, 24.661], [9.962, 2.415, 18.534], [0.312, 9.92, 20.505], [8.702, 10.119, 24.724], [10.452, 5.192, 22.915], [5.903, 10.471, 19.539], [10.45, 8.972, 24.303], [8.625, 1.023, 17.76], [1.893, 6.455, 20.998], [5.201, 2.421, 24.662], [10.444, 2.468, 22.709], [6.783, 7.44, 20.492], [5.202, 4.862, 24.726], [10.268, 2.701, 20.606], [10.442, 7.719, 22.721], [8.699, 7.676, 24.682], [10.215, 8.186, 19.936], [6.95, 2.466, 22.708], [5.136, 6.467, 21.092], [8.701, 1.055, 23.193], [6.765, 3.061, 20.49], [5.204, 6.304, 23.204], [6.953, 3.714, 24.295], [5.195, 8.969, 20.634], [1.522, 1.415, 21.015], [4.801, 6.786, 16.589], [4.064, 0.362, 16.84], [3.451, 8.971, 24.299], [6.953, 5.191, 22.912], [1.702, 10.118, 24.721], [10.364, 6.317, 20.428], [5.2, 10.117, 24.722], [1.699, 7.676, 24.674], [8.703, 4.864, 24.728], [3.44, 7.903, 20.681], [2.617, 4.942, 19.226], [6.952, 8.97, 24.302], [8.596, 6.734, 16.66], [1.702, 6.305, 23.204], [6.952, 10.437, 22.907], [3.449, 7.715, 22.719], [8.573, 3.624, 20.865], [2.177, 9.364, 20.793], [6.648, 0.44, 14.451], [1.952, 5.719, 17.2], [1.364, 7.675, 12.769], [6.032, 9.573, 14.651], [2.536, 7.378, 14.966], [2.095, 1.036, 16.52], [0.785, 9.155, 14.803], [5.88, 8.837, 13.284], [4.058, 0.778, 18.879], [0.241, 4.062, 16.37], [9.054, 9.598, 17.192], [0.191, 6.657, 14.761], [5.901, 9.914, 17.612], [0.865, 2.51, 17.174], [10.336, 6.095, 16.739], [4.966, 1.893, 16.112], [8.023, 2.662, 13.812], [10.233, 1.095, 16.375], [6.354, 4.251, 15.923], [0.722, 9.819, 16.812], [5.789, 5.178, 17.466], [1.179, 7.738, 14.317], [7.481, 9.08, 19.435], [6.459, 2.454, 15.019], [4.152, 4.552, 17.832], [2.7, 9.174, 17.108], [3.038, 7.255, 16.892]]}, "structure_after_r2SCAN": {"cell_angstrom": [10.5, 10.5, 30.0], "elements": "O Si Si Si O O O Si O O O Si Si O Si O Si Si Si O Si O O Si O O O Si Si O O O O O Si O O Si O O Si O O O O Si O O Si O O O O Si O Si O O O Si Si O O Si O O O O O O O O O O O O O O O Hf O O O Hf O O O Hf O O Hf O Hf O O O O Hf O O O Hf O O Hf O O Hf Hf Hf O O O Hf O Hf O O O O O Hf Hf Hf Hf O O O Hf Hf O O Hf O O O Hf Hf Hf O Hf O O O O O O O P O O O O O O O O O Ta Ta O O O O Ta Ta P O Ta O O Ta", "tags": "0011110000011011100100011010011000111010011111001101010011111000110111101221211111121212122121112112222112212112212122121212211112221222112122211111111111111111111111111111", "positions_angstrom": [[3.377, 3.662, 5.949], [4.443, 4.417, 6.933], [7.186, 6.583, 9.075], [2.895, 0.235, 11.988], [7.929, 6.886, 12.154], [0.873, 7.299, 16.969], [4.053, 10.207, 8.398], [3.452, 9.07, 7.395], [10.32, 10.194, 5.763], [0.429, 7.787, 7.046], [9.6, 4.135, 7.261], [4.653, 8.509, 12.254], [4.82, 10.238, 9.826], [0.727, 4.237, 5.306], [4.066, 2.817, 12.595], [3.742, 0.581, 10.668], [0.874, 8.398, 11.431], [1.226, 7.245, 8.394], [0.24, 4.218, 8.379], [3.516, 4.329, 12.994], [5.361, 7.169, 6.878], [0.87, 9.965, 8.218], [9.397, 2.346, 5.272], [8.378, 8.148, 11.25], [0.732, 1.358, 10.029], [4.699, 8.564, 6.491], [8.043, 1.707, 11.233], [9.644, 3.925, 5.674], [10.428, 0.563, 8.893], [1.581, 9.848, 11.61], [9.006, 0.023, 9.47], [4.219, 6.012, 6.81], [7.773, 5.666, 7.905], [6.551, 6.678, 5.886], [0.645, 2.831, 10.701], [4.545, 2.994, 11.019], [10.152, 3.731, 9.774], [0.819, 9.331, 6.718], [5.329, 2.41, 13.491], [2.749, 7.837, 8.233], [1.814, 3.294, 6.152], [8.263, 7.631, 9.695], [2.833, 1.696, 12.717], [3.756, 9.697, 12.88], [5.839, 5.308, 12.6], [4.283, 5.538, 12.188], [6.019, 4.172, 6.54], [0.948, 5.666, 8.491], [7.731, 0.343, 10.439], [6.285, 0.424, 9.67], [9.992, 1.498, 7.64], [9.83, 8.59, 11.743], [1.41, 1.772, 5.742], [3.642, 3.928, 10.021], [2.364, 9.515, 6.267], [7.235, 5.285, 6.396], [3.962, 7.087, 12.466], [2.105, 3.501, 10.456], [0.949, 7.744, 9.958], [8.695, 2.743, 12.314], [7.215, 5.474, 11.786], [4.112, 3.984, 8.458], [5.928, 7.349, 8.405], [10.37, 1.303, 6.058], [6.751, 5.569, 10.238], [10.345, 2.73, 12.112], [1.483, 3.366, 7.75], [7.568, 9.541, 11.387], [4.943, 8.83, 10.683], [8.223, 4.259, 12.006], [3.868, 5.42, 10.615], [8.346, 4.826, 5.279], [7.513, 0.952, 19.173], [3.71, 4.571, 22.767], [10.708, 9.82, 22.764], [0.794, 9.906, 18.523], [7.208, 7.098, 22.576], [4.045, 3.31, 20.192], [7.222, 8.232, 15.265], [3.591, 1.447, 20.236], [3.477, 6.424, 18.719], [10.394, 5.176, 18.414], [2.326, 2.34, 18.376], [10.709, 3.097, 24.152], [1.102, 3.722, 20.146], [8.957, 1.803, 24.524], [9.54, 0.23, 20.81], [1.959, 0.433, 23.046], [6.744, 3.697, 18.9], [5.458, 7.055, 24.532], [3.71, 3.095, 24.149], [7.798, 1.395, 16.356], [5.46, 0.432, 23.046], [6.801, 6.284, 18.365], [8.703, 5.824, 20.95], [5.519, 0.881, 20.89], [3.707, 1.844, 22.563], [7.687, 7.814, 17.2], [4.874, 9.132, 15.229], [1.963, 4.243, 24.583], [3.709, 9.817, 22.76], [8.959, 5.689, 23.064], [1.958, 1.803, 24.517], [10.152, 1.866, 18.374], [0.531, 9.281, 20.398], [8.959, 9.5, 24.58], [10.71, 4.573, 22.771], [6.16, 9.899, 19.414], [10.708, 8.352, 24.159], [8.823, 0.459, 17.597], [2.136, 5.836, 20.858], [5.459, 1.802, 24.518], [10.701, 1.848, 22.565], [7.027, 6.867, 20.353], [5.459, 4.242, 24.582], [10.525, 2.062, 20.443], [10.7, 7.1, 22.577], [8.956, 7.056, 24.538], [10.468, 7.555, 19.791], [7.208, 1.846, 22.564], [5.396, 5.872, 20.948], [8.958, 0.436, 23.049], [7.058, 2.473, 20.377], [5.461, 5.684, 23.06], [7.21, 3.095, 24.152], [5.421, 8.376, 20.472], [1.778, 0.806, 20.879], [4.994, 6.247, 16.47], [4.265, -0.156, 16.74], [3.709, 8.351, 24.155], [7.211, 4.571, 22.768], [1.96, 9.498, 24.577], [10.588, 5.682, 20.289], [5.458, 9.498, 24.578], [1.956, 7.056, 24.53], [8.961, 4.244, 24.584], [3.676, 7.298, 20.536], [2.808, 4.362, 19.069], [7.209, 8.35, 24.158], [8.812, 6.19, 16.519], [1.959, 5.686, 23.06], [7.21, 9.818, 22.764], [3.707, 7.096, 22.575], [8.862, 3.031, 20.751], [2.401, 8.745, 20.676], [6.751, 0.04, 14.288], [2.176, 5.148, 16.985], [1.392, 7.388, 12.655], [6.236, 9.133, 14.532], [2.696, 6.946, 14.808], [2.29, 0.464, 16.408], [0.916, 8.697, 14.75], [6.011, 8.458, 13.15], [4.31, 0.22, 18.766], [0.416, 3.524, 16.194], [9.291, 9.019, 17.069], [0.369, 6.176, 14.606], [6.184, 9.415, 17.479], [1.047, 1.975, 17.01], [10.552, 5.539, 16.581], [5.097, 1.403, 15.986], [8.167, 2.372, 13.783], [10.442, 0.529, 16.252], [6.581, 3.752, 15.876], [0.951, 9.272, 16.734], [5.99, 4.652, 17.403], [1.316, 7.304, 14.21], [7.73, 8.51, 19.304], [6.61, 2.006, 14.935], [4.363, 3.98, 17.725], [2.904, 8.643, 17.022], [3.219, 6.709, 16.739]]}, "run_times": ["melt and quench of 2 cells with the learned potential PET-MAD, 64 runs (172 atoms): 3,131 to 8,071 s each on 4 vCPUs (AMD EPYC).", "r²SCAN relaxation, 128 runs (172 atoms): 114 to 1,486 s each on 16 vCPUs (AMD EPYC, Intel Xeon).", "HSE06 single point, 4 runs (172 atoms): 612 to 1,026 s each on 16 vCPUs (AMD EPYC, Intel Xeon)."]}